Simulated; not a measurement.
{"formula": "BaMgIrO6", "space_group": "P312", "property": "orbital make-up of the electronic states", "method": {"name": "r²SCAN, with Löwdin's projections of the states", "program": "our DFT code", "known_error": "In our tests on 61 crystals, our DFT code and VASP agreed within 0.05 eV on a centre and 1 point on a share nine times in ten, but another choice of orbitals often changes a share by 10 to 60% of itself, and typically moves a centre by 0.1 eV, or by 0.3 for an early metal's d and 0.7 for a metal's p."}, "notes": ["Our DFT code projects the states on free atoms' orbitals, made orthogonal by Löwdin's method, and our own script averages over energy, so counts and shares are approximate.", "A shell's centre is the mean energy of the middle 80% of its filled states, over all its element's atoms, and its marks are the means around their 10% and 90% points. Its count includes its share of the bonds, so a formally empty shell has one too.", "What a shell has below the lowest energy that is counted, as in the 2s bands of N, O and F, is left out, so its count can be short.", "Energies are from the valence-band top, and states are counted down to −12 eV, or −17 for Ba 5p. A shell may have gaps between its marks, so its centre is a mean and needn't be a level. Weight in a distant band can pull a mark far out, and the centre too.", "The shares of the highest filled and the lowest empty state are means over any states that are degenerate with them. Those within 0.3 eV can differ, since a flatter band nearby can outweigh that state.", "The rest of the states lies in shells that aren't named, such as most elements' outer s, or in no orbital, as between the atoms. Most metals' empty p shells aren't projected on, so their neighbours' counts and shares take in part of that weight.", "The empty d shell of Ba is projected on for the shares, and not for the counts.", "The d shell of Ba is wide enough to take in part of the neighbours' states, so its weight in the filled states can be too high.", "These states are calculated without spin–orbit coupling, which would split Ba 5p and Ir 5d, and could mix or swap the make-up of the band edges.", "The remaining notes are on the crystal's structure and ground state.", "With spin–orbit coupling a gap in r²SCAN is usually too narrow, so it needn't be nearer the real one than the gap without.", "The magnetic orders were compared without spin–orbit coupling, which is strong on Ir, and can change which is lowest.", "r²SCAN can choose the wrong magnetic order, or give one to a crystal that really has none."], "caution": "The crystal's structure or ground state is in some doubt; see the notes after the results.", "structure": {"cell": {"a": 5.275, "c": 5.582}, "sites": [["Ba", "1a", 0, 0, 0], ["Mg", "1d", "1/3", "2/3", 0.5], ["Ir", "1f", "2/3", "1/3", 0.5], ["O", "6l", 0.4047, 0.0252, 0.6942]], "relaxed_in": "r²SCAN", "starting_structure": "a calculated one from the Alexandria database"}, "values": {"filled_shells": {"Ba 5p": {"electrons_per_atom": 5.9, "centre_eV": -10.94, "lower_mark_eV": -11.0, "upper_mark_eV": -9.9}, "Ir 5d": {"electrons_per_atom": 5.6, "centre_eV": -6.52, "lower_mark_eV": -6.9, "upper_mark_eV": -3.5}, "O 2p": {"electrons_per_atom": 4.9, "centre_eV": -2.77, "lower_mark_eV": -6.4, "upper_mark_eV": -1.1}}, "shares_within_0.3_eV_of_the_valence_band_top_percent": {"O 2p": 60, "Ir 5d": 34, "Ba 5d": 3, "the rest": 3}, "shares_within_0.3_eV_of_the_conduction_band_bottom_percent": {"O 2p": 57, "Ir 5d": 36, "Ba 5d": 3, "the rest": 4}, "shares_of_the_highest_filled_state_percent": {"O 2p": 63, "Ir 5d": 33, "Ba 5d": 2, "the rest": 2}, "shares_of_the_lowest_empty_state_percent": {"O 2p": 53, "Ir 5d": 38, "Ba 5d": 4, "the rest": 6}}, "ground_state": {"method": "r²SCAN", "program": "our DFT code", "energy_above_hull_meV_per_atom": 162, "magnetic_order": "antiferromagnetic"}, "notes_on_the_results": {"notes": ["The highest energy at which Ba 5p holds most of the states is −10.81 eV, and the next band begins 3.75 eV above that.", "The remaining notes are on the crystal's structure and ground state.", "Without a U, the gap in r²SCAN of a compound with moments on an open d shell can be several times too narrow."]}, "run_times": {"this_property": ["Our DFT code, r²SCAN single point with density of states, 2 runs (18 atoms, 96 k-points, 768-point k-mesh for the density of states, spin-polarised): 58 s to 2.1 min each on 16 vCPUs (AMD EPYC).", "Of these, the runs added for the analysis of the shells (methods run: r²SCAN) used 33 vCPU-minutes.", "Of these, the runs added for the analysis of the band edges (methods run: r²SCAN) used 15 vCPU-minutes.", "A calculation may also rest on runs that weren't added for it."]}}